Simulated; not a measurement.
{"formula": "Ti2TaCo3", "space_group": "P4/mmm", "property": "electric field gradients and quadrupole couplings", "method": {"name": "r²SCAN", "program": "dft", "known_error": "In our tests on 74 crystals, none a known magnet or with a U, 83 quadrupole couplings lay typically 10% from the measured ones, but small ones can be far off, and in four salts with nearly degenerate d orbitals Fe's Mössbauer splittings were mostly 1.6 to 3 times too large."}, "notes": ["The gradients are for atoms at rest. Vzz is the tensor's principal value of largest size. A coupling is the size of eQVzz/h, for the isotope's tabulated quadrupole moment Q (Stone, IAEA, INDC(NDS)-0833, 2021). A site's number counts its element's sites in the structure's order.", "Spin–orbit coupling is left out, which can move the gradients at and beside Ta. In our tests it moved some heavy elements' by next to nothing, and Bi's in Bi₂Se₃ by over half.", "The gradients are those of the magnetic state, whose order, uneven filling of the orbitals or slight distortion can give a site a gradient or an asymmetry that the structure's symmetry forbids. Where it makes a site's atoms differ, the largest is given. An NQR line leaves out the hyperfine field of that order, which would split it.", "The remaining notes are on the crystal's structure and ground state.", "r²SCAN puts the magnetic metals Cr, Fe and Co too low in energy beside many of their compounds, so one that has been made can seem unstable, most of all where that element is among its competing phases.", "r²SCAN can give a metal moments that are too large, or that the real one lacks, and can choose the wrong order."], "caution": "Some of these results are doubtful; see the notes after them.", "values": {"sites": {"Ti": {"Vzz_1e21_V_per_m2": -0.4, "asymmetry": 0.0, "isotope": "49Ti", "quadrupole_coupling_size_MHz": 2.41, "highest_NQR_line_MHz": 0.516}, "Ta": {"Vzz_1e21_V_per_m2": 4.33, "asymmetry": 0.0, "isotope": "181Ta", "quadrupole_coupling_size_MHz": 332, "highest_NQR_line_MHz": 71.0}, "Co1": {"Vzz_1e21_V_per_m2": -0.9, "asymmetry": 0.0, "Vzz_axis": "along c", "isotope": "59Co", "quadrupole_coupling_size_MHz": 9.12, "highest_NQR_line_MHz": 1.95}, "Co2": {"Vzz_1e21_V_per_m2": 0.31, "asymmetry": 0.0, "Vzz_axis": "along c", "isotope": "59Co", "quadrupole_coupling_size_MHz": 3.2, "highest_NQR_line_MHz": 0.685}}}, "structure": {"cell": {"a": 3.015, "c": 9.06}, "sites": [["Ti", "2g", 0, 0, 0.3364], ["Ta", "1a", 0, 0, 0], ["Co", "1d", 0.5, 0.5, 0.5], ["Co", "2h", 0.5, 0.5, 0.1742]], "relaxed_in": "r²SCAN", "starting_structure": "a calculated one from the Alexandria database"}, "ground_state": {"method": "r²SCAN", "program": "dft", "energy_above_hull_meV_per_atom": 6, "magnetic_order": "ferromagnetic"}, "notes_on_the_results": {"notes": ["By Löwdin's projections, Co1's d orbitals hold 7.78 electrons, and dxy + dx²−y² − (dxz + dyz)/2 − dz² is −0.01, with z along the axis of Vzz; Co2's d orbitals hold 7.74 electrons, and dxy + dx²−y² − (dxz + dyz)/2 − dz² is 0.00, with z along the axis of Vzz. These counts move charge from anions to cations, so they compare only between sites with like neighbours, and to about 0.03 electron. A positive imbalance makes Vzz more positive, but uneven p orbitals, which aren't counted, often outweigh it.", "At Ti and Ta, a coarser mesh of k-points may change the gradient by up to a quarter, or by 0.04 × 10²¹ V/m² where it is small."]}, "run_times": {"this_property": ["r²SCAN single point with electric field gradients, 2 runs (6 atoms, spin-polarised): 25 s (2,250 k-points) and 45 s (4,704 k-points) on 16 vCPUs (AMD EPYC).", "r²SCAN single point (6 atoms, 1,024 k-points, spin-polarised): 55 s on 4 vCPUs (AMD EPYC).", "Together these used 22 vCPU-minutes."]}}